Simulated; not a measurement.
{"formula": "Y2MnAl3", "space_group": "R-3m", "property": "orbital make-up of the electronic states", "method": {"name": "r²SCAN, with Löwdin's projections of the states", "program": "our DFT code", "known_error": "In our tests on 61 crystals, our DFT code and VASP agreed within 0.05 eV on a centre and 1 point on a share nine times in ten, but another choice of orbitals often changes a share by 10 to 60% of itself, and typically moves a centre by 0.1 eV, or by 0.3 for an early metal's d and 0.7 for a metal's p."}, "notes": ["Our DFT code projects the states on free atoms' orbitals, made orthogonal by Löwdin's method, and our own script averages over energy, so counts and shares are approximate.", "A shell's centre is the mean energy of the middle 80% of its filled states, over all its element's atoms, and its marks are the means around their 10% and 90% points. Its count includes its share of the bonds, so a formally empty shell has one too.", "Energies are from the Fermi level, and states are counted down to −12 eV, or −17 for Y 4d and Al 3p. A shell may have gaps between its marks, so its centre is a mean and needn't be a level. Weight in a distant band can pull a mark far out, and the centre too.", "Densities of states are of both spins, and are converged to about 5%, except beside narrow peaks and in dips. Those at the Fermi level are averaged over about 0.1 eV, so beside a steep edge they take in its tail.", "The rest of the states lies in shells that aren't named, such as most elements' outer s, or in no orbital, as between the atoms. Most metals' empty p shells aren't projected on, so their neighbours' counts and shares take in part of that weight.", "The d shell of Y is wide enough to take in part of the neighbours' states, so its weight in the filled states and at the Fermi level can be too high.", "The remaining notes are on the crystal's structure and ground state.", "r²SCAN can give a metal moments that are too large, or that the real one lacks, and can choose the wrong order."], "structure": {"cell": {"a": 5.599, "c": 13.337}, "sites": [["Y", "6c", 0, 0, 0.3745], ["Mn", "3a", 0, 0, 0], ["Al", "9d", 0.5, 0, 0.5]], "relaxed_in": "r²SCAN", "starting_structure": "a calculated one, made by putting other elements into a structure from the Materials Project or the Crystallography Open Database and relaxing it with the learned potential PET-OMat"}, "values": {"filled_shells": {"Y 4d": {"electrons_per_atom": 2.2, "centre_eV": -1.88, "lower_mark_eV": -5.1, "upper_mark_eV": -0.3}, "Mn 3d": {"electrons_per_atom": 5.5, "centre_eV": -2.91, "lower_mark_eV": -3.9, "upper_mark_eV": -1.0}, "Al 3p": {"electrons_per_atom": 2.4, "centre_eV": -2.78, "lower_mark_eV": -6.3, "upper_mark_eV": -0.7}}, "states_at_the_fermi_level_per_eV_per_atom": 0.52, "mean_states_per_eV_per_atom_in_ranges_from_the_fermi_level": {"−1.5 to 0 eV": 0.62, "−0.3 to 0 eV": 0.53, "0 to 0.3 eV": 0.62, "0 to 1.5 eV": 0.69}, "shares_at_the_fermi_level_percent": {"Y 4d": 49, "Al 3p": 22, "Mn 3d": 14, "the rest": 15}, "states_at_the_fermi_level_per_eV_per_atom_of_its_element": {"Y 4d": 0.77, "Mn 3d": 0.44, "Al 3p": 0.23}}, "ground_state": {"method": "r²SCAN", "program": "our DFT code", "energy_above_hull_meV_per_atom": 0, "magnetic_order": "ferromagnetic"}, "notes_on_the_results": {"notes": ["Within 1.5 eV of the Fermi level the density of states, per eV and atom and averaged over about 0.1 eV, is highest (0.89) at the upper end of that range. Within 1.5 eV of the Fermi level it is lowest (0.48) at −0.50 eV."]}, "run_times": {"this_property": ["Our DFT code, r²SCAN single point with density of states (6 atoms, 8×8×8 k-mesh, 15×15×15 k-mesh for the density of states, spin-polarised): 24 s on 16 vCPUs (AMD EPYC)."]}}